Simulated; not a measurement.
{"formula": "MnFe3Sn2(PO4)6", "space_group": "R3", "property": "electric field gradients and quadrupole couplings", "method": {"name": "r²SCAN+U (U = 1.7 eV on Mn and 2.5 eV on Fe)", "program": "dft", "known_error": "In our tests on 74 crystals, none a known magnet or with a U, 83 quadrupole couplings lay typically 10% from the measured ones, but small ones can be far off, and in four salts with nearly degenerate d orbitals Fe's Mössbauer splittings were mostly 1.6 to 3 times too large."}, "notes": ["The gradients are for atoms at rest. Vzz is the tensor's principal value of largest size. A coupling is the size of eQVzz/h, for the isotope's tabulated quadrupole moment Q (Stone, IAEA, INDC(NDS)-0833, 2021). A site's number counts its element's sites in the structure's order.", "Spin–orbit coupling is left out, which can move the gradients at and beside Sn. In our tests it moved some heavy elements' by next to nothing, and Bi's in Bi₂Se₃ by over half.", "The gradients are those of the magnetic state, whose order, uneven filling of the orbitals or slight distortion can give a site a gradient or an asymmetry that the structure's symmetry forbids. Where it makes a site's atoms differ, the largest is given. An NQR line leaves out the hyperfine field of that order, which would split it.", "The remaining notes are on the crystal's structure and ground state.", "In our tests on oxides, the gap in r²SCAN with a U missed measured ones by 0.5 eV on average, and was about as often too wide as too narrow.", "r²SCAN+U can choose the wrong magnetic order, or give one to a crystal that really has none."], "caution": "Some of these results are doubtful; see the notes after them.", "values": {"sites": {"Mn": {"Vzz_1e21_V_per_m2": 6.2, "asymmetry": 0.0, "Vzz_axis": "along c", "isotope": "55Mn", "quadrupole_coupling_size_MHz": 49.5, "highest_NQR_line_MHz": 14.9}, "Fe1": {"Vzz_1e21_V_per_m2": 2.79, "asymmetry": 0.0}, "Fe2": {"Vzz_1e21_V_per_m2": 3.05, "asymmetry": 0.0}, "Fe3": {"Vzz_1e21_V_per_m2": -15.6, "asymmetry": 0.0}, "Sn1": {"Vzz_1e21_V_per_m2": -8.72, "asymmetry": 0.0}, "Sn2": {"Vzz_1e21_V_per_m2": -3.52, "asymmetry": 0.0}, "P1": {"Vzz_1e21_V_per_m2": -3.81, "asymmetry": 0.72}, "P2": {"Vzz_1e21_V_per_m2": -3.67, "asymmetry": 0.83}, "O1": {"Vzz_1e21_V_per_m2": 10.6, "asymmetry": 0.1, "isotope": "17O", "quadrupole_coupling_size_MHz": 6.53, "highest_NQR_line_MHz": 1.96}, "O2": {"Vzz_1e21_V_per_m2": 9.45, "asymmetry": 0.2, "isotope": "17O", "quadrupole_coupling_size_MHz": 5.85, "highest_NQR_line_MHz": 1.74}, "O3": {"Vzz_1e21_V_per_m2": 12.3, "asymmetry": 0.5, "isotope": "17O", "quadrupole_coupling_size_MHz": 7.59, "highest_NQR_line_MHz": 2.18}, "O4": {"Vzz_1e21_V_per_m2": 11.1, "asymmetry": 0.92, "isotope": "17O", "quadrupole_coupling_size_MHz": 6.89, "highest_NQR_line_MHz": 1.85}, "O5": {"Vzz_1e21_V_per_m2": 8.79, "asymmetry": 0.28, "isotope": "17O", "quadrupole_coupling_size_MHz": 5.44, "highest_NQR_line_MHz": 1.61}, "O6": {"Vzz_1e21_V_per_m2": 10.3, "asymmetry": 0.11, "isotope": "17O", "quadrupole_coupling_size_MHz": 6.4, "highest_NQR_line_MHz": 1.92}, "O7": {"Vzz_1e21_V_per_m2": 11.1, "asymmetry": 0.9, "isotope": "17O", "quadrupole_coupling_size_MHz": 6.87, "highest_NQR_line_MHz": 1.85}, "O8": {"Vzz_1e21_V_per_m2": 12.6, "asymmetry": 0.44, "isotope": "17O", "quadrupole_coupling_size_MHz": 7.82, "highest_NQR_line_MHz": 2.27}}}, "structure": {"cell": {"a": 8.715, "c": 20.183}, "sites": [["Mn", "3a", 0, 0, 0.0032], ["Fe", "3a", 0, 0, 0.1959], ["Fe", "3a", 0, 0, 0.5026], ["Fe", "3a", 0, 0, 0.6955], ["Sn", "3a", 0, 0, 0.3492], ["Sn", "3a", 0, 0, 0.8482], ["P", "9b", 0.0278, 0.3633, 0.7636], ["P", "9b", 0.0317, 0.6689, 0.2665], ["O", "9b", 0.0179, 0.2049, 0.1555], ["O", "9b", 0.0045, 0.7841, 0.6641], ["O", "9b", 0.0036, 0.1768, 0.7788], ["O", "9b", 0.0001, 0.8325, 0.2738], ["O", "9b", 0.1108, 0.4413, 0.6985], ["O", "9b", 0.147, 0.6897, 0.2071], ["O", "9b", 0.1659, 0.5005, 0.0912], ["O", "9b", 0.16, 0.6721, 0.5841]], "relaxed_in": "r²SCAN+U (U = 1.7 eV on Mn and 2.5 eV on Fe)", "starting_structure": "a calculated one from the Materials Project"}, "ground_state": {"method": "r²SCAN+U", "program": "dft", "energy_above_hull_meV_per_atom": 88, "magnetic_order": "ferrimagnetic"}, "notes_on_the_results": {"notes": ["By Löwdin's projections, Mn's d orbitals hold 5.20 electrons, and dxy + dx²−y² − (dxz + dyz)/2 − dz² is +0.03, with z along the axis of Vzz. These counts move charge from anions to cations, so they compare only between sites with like neighbours, and to about 0.03 electron. A positive imbalance makes Vzz more positive, but uneven p orbitals, which aren't counted, often outweigh it.", "Where the asymmetry is near 1, Vzz's sign and axis say little.", "The remaining notes are on the crystal's structure and ground state.", "The electrons with a U may settle in several states, and this is the lowest that a search found in this cell."]}, "run_times": {"this_property": ["r²SCAN+U single point with electric field gradients (36 atoms, 108 k-points, spin-polarised): 70 s on 16 vCPUs (AMD EPYC).", "r²SCAN+U single point (36 atoms, 108 k-points, spin-polarised): 82 s on 16 vCPUs (AMD EPYC).", "Together these used 41 vCPU-minutes."]}}